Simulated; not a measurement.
{"material": "amorphous HfAl₂O₅", "defect": "Be in place of Al", "method": "These results are calculated by density functional theory, in the hybrid HSE06 unless a key names another functional. The film is modelled by 6 periodic cells, with no surface, which were chosen from 8 for a low energy and a wide gap. First the learned potential PET-MAD-S 1.6 quenched them from the melt at about 70 K/ps, with springs to keep hot anions from pairing. r²SCAN then aged each by keeping whichever of over 100 local disturbances lowered it, and r²SCAN+rVV10 relaxed it to zero stress. Plain r²SCAN then relaxed its atoms once more. Each site is a random Al atom of a cell. The film only relaxes about the defect, and isn't melted or annealed with it, so an impurity that was there during growth may be bonded otherwise. Our plane-wave PAW DFT code relaxed each charge at fixed volume and spin, first in r²SCAN (500 eV) from distorted starts and from the neighbouring charges' structures, and then in HSE06 (450 eV) from the best of those, at the k-point (¼, ¼, ¼), with Γ too for the band edges. Spin–orbit coupling and zero-point motion are left out. Charged cells have Kumagai and Oba's correction, and vertical levels that of Gake et al., both in our own code, with the film's dielectric constants from perturbation theory in r²SCAN, at Γ in one to three of its cells.", "known_error": "In our tests, mostly on vacancies, H and main-group guests in oxides and nitrides, a site's thermodynamic level in HSE06 moved by 0.05 eV in VASP at the same structures (root mean square), by 0.2 in a cell four times as large, and by 0.2 with 60% more starts, which moved a mean of six sites by 0.1. Most hardly moved, and a few by 1 eV or more. Those starts moved HSE06's vertical levels by 0.4 eV, and formation energies in both HSE06 and r²SCAN by 0.2, apart from two sites in Si₃N₄. Where we compared them, HSE06's gaps of such cells lay from about 1.5 eV under measured ones (SiO₂ and AlN) to about 1 over (Nb₂O₅), so whether a level near an edge is in a real film's gap isn't settled.", "check_against_measurements": "In HSE06, eleven vertical levels in amorphous oxides were 0.9 eV from measured absorption, photoemission and detrapping energies (root mean square), which misses our bar of 0.6, though an absorption also has the attraction that these leave out. The error in a change was 1.2 eV, against 2.1 for predicting none. HSE06's thermodynamic levels in two silicate glasses failed against redox potentials in melts: under 80% of pairs were in order, and changes were worse than predicting none. A melt compensates each charge and these cells don't, and the errors follow the defect's charge, by about 1 eV for each unit.", "definitions": "A level is the Fermi level at which two relaxed charges are equal in energy, whatever barrier lies between them. A vertical level keeps the atoms of its first charge, and has no attraction between electron and hole. Each method's edges are its own highest filled and lowest empty levels of the same cell with nothing added. They can be tail states, and they and the film's own traps can lie on the miscoordinated atoms that a fast quench leaves. U is the level at which a charge gains an electron less that at which it loses one. It is given only at sites where every carrier is on or beside the defect, and the spin on the Be changes in both steps with no bond between anions made or broken, so its mean needn't be the difference of the mean levels. A carrier counts as spread if under about half of it lies in a sphere of 15 atoms' volume. So small a cell can't hold a shallow, hydrogen-like state. A state with no unpaired electron is spin-restricted. Each method has its own state of each charge, which is the lowest that it found, except that one with a spread carrier has to be 0.7 eV lower to count, and one with a carrier trapped elsewhere 0.5 eV. Charges that weren't tried can be lower, as the film itself can trap further carriers. A bond is any contact within 0.45 Å of the covalent radii's sum that no third atom bridges at over 80°. Formation energies have the Fermi level at the method's own valence edge, and exchange atoms with hcp Be and fcc Al. They leave out what the glass itself gained, where undoing the defect shows a gain. If the Be held all the change, its formal valence would be the charge plus 3. An atom's spin or share is that in its Voronoi cell.", "charges_tried": ["0", "−1"], "site": "5 of 6", "place_angstrom": [2.99, 8.5, 6.92], "bonds_of_the_Al_that_was_there_in_r2scan": "O at 1.72, O at 1.75, O at 1.76, O at 1.78 Å", "the_host_cells_atoms_by_number_of_bonds_in_r2scan": {"Al": {"4": 15, "5": 12, "6": 1}, "Hf": {"5": 1, "6": 10, "7": 3}, "O": {"2": 6, "3": 56, "4": 8}}, "structure_before_relaxing_made_from_the_r2scan_host": {"lattice_angstrom": [[10.618, 0.159, -0.004], [0.159, 11.308, 0.23], [-0.005, 0.229, 10.898]], "positions_angstrom": {"Al1": [0.99, 9.96, 5.15], "Al2": [2.52, 11.26, 3.13], "Al3": [4.6, 9.72, 4.42], "Al4": [9.24, 10.96, 9.61], "Al5": [4.25, 2.27, 3.97], "Al6": [3.45, 5.4, 7.94], "Al7": [0.37, 10.29, 1.71], "Al8": [7.95, 9.86, 1.03], "Al9": [1.33, 5.86, 6.26], "Al10": [2.02, 4.98, 10.68], "Al11": [8.77, 0.58, 6.3], "Al12": [4.76, 6.37, 10.6], "Al13": [8.96, 1.45, 0.62], "Al14": [5.3, 5.09, 2.77], "Al15": [1.32, 0.73, 10.4], "Al16": [6.18, 1.04, 2.01], "Al17": [0.28, 8.64, 10.12], "Al18": [4.34, 3.21, 1.13], "Al19": [1.11, 1.17, 5.49], "Al20": [1.08, 3.37, 8.15], "Al21": [9.32, 8.65, 3.55], "Al22": [3.36, 9.65, 9.55], "Al23": [10.14, 5.83, 8.77], "Al24": [3.46, 7.29, 4.1], "Al25": [6.49, 0.38, 4.96], "Al26": [2.28, 7.64, 0.85], "Al27": [2.62, 1.19, 8.22], "Hf28": [7.99, 7.47, 10.2], "Hf29": [9.93, 8.75, 7.07], "Hf30": [6.82, 5.94, 7.63], "Hf31": [9.13, 1.92, 3.62], "Hf32": [6.51, 9.34, 7.4], "Hf33": [1.32, 2.82, 2.35], "Hf34": [6.52, 7.05, 4.59], "Hf35": [5.72, 0.67, 9.84], "Hf36": [5.57, 2.73, 7.17], "Hf37": [8.48, 2.88, 8.6], "Hf38": [5.12, 9.12, 1.51], "Hf39": [1.18, 5.87, 3.1], "Hf40": [9.1, 4.32, 5.71], "Hf41": [8.8, 5.41, 2.33], "O42": [9.84, 7.03, 2.91], "O43": [-0.4, 8.75, 5.03], "O44": [10.76, 5.18, 5.09], "O45": [4.16, 9.29, 8.01], "O46": [4.97, 4.94, 0.99], "O47": [6.89, 5.74, 3.03], "O48": [3.45, 5.52, 9.72], "O49": [10.42, 11.64, 10.9], "O50": [6.49, 10.65, 1.79], "O51": [8.18, 5.79, 0.59], "O52": [8.33, 10.14, 6.82], "O53": [2.52, 7.51, 2.63], "O54": [5.89, 7.5, 6.52], "O55": [1.64, 2.17, 9.41], "O56": [6.76, 1.24, 6.45], "O57": [10.59, 6.75, 7.27], "O58": [5.05, 4.78, 7.62], "O59": [10.23, 1.65, 1.87], "O60": [4.64, 5.96, 4.13], "O61": [2.31, 4.28, 3.22], "O62": [3.49, 8.68, 5.24], "O63": [6.07, 6.77, 9.51], "O64": [2.81, 6.82, 7.22], "O65": [4.97, 3.37, 2.82], "O66": [10.62, 11.42, 5.97], "O67": [7.7, 8.43, 4.06], "O68": [5.77, 10.23, 5.6], "O69": [8.99, 0.97, 8.14], "O70": [7.84, 5.96, 5.76], "O71": [7.95, 7.96, 8.06], "O72": [8.13, 0.37, 4.42], "O73": [9.1, 2.97, 10.39], "O74": [4.14, 7.57, 0.55], "O75": [10.39, 9.83, 8.73], "O76": [0.83, 8.78, 0.91], "O77": [2.26, -0.05, 4.84], "O78": [2.14, 8.4, 9.92], "O79": [8.38, 5.52, 8.87], "O80": [8.55, 3.84, 3.77], "O81": [9.14, 2.3, 5.74], "O82": [1.06, 10.2, 3.36], "O83": [5.16, 8.28, 3.45], "O84": [6.88, 8.38, 0.8], "O85": [0.81, 4.68, 9.48], "O86": [9.29, 9.92, 2.24], "O87": [1.63, 1.9, 6.98], "O88": [1.64, 6.0, 0.91], "O89": [4.33, 1.43, 8.38], "O90": [7.76, 1.75, 1.97], "O91": [5.18, 1.71, 0.68], "O92": [10.57, 4.48, 2.12], "O93": [4.48, 10.43, 10.74], "O94": [1.75, 0.12, 1.15], "O95": [4.0, 10.35, 2.89], "O96": [7.82, 0.41, 10.65], "O97": [10.08, 7.26, 9.83], "O98": [0.55, 2.11, 4.11], "O99": [2.31, 11.07, 9.36], "O100": [10.04, 3.94, 7.63], "O101": [2.12, 4.47, 7.22], "O102": [8.93, 9.39, 10.57], "O103": [7.35, 3.9, 7.08], "O104": [2.63, 3.32, 0.68], "O105": [5.53, 1.03, 3.66], "O106": [4.38, 2.61, 5.63], "O107": [2.01, 6.57, 4.81], "O108": [2.95, 1.66, 2.95], "O109": [6.58, 10.49, 9.0], "O110": [6.56, 2.34, 9.05], "O111": [1.36, 9.09, 6.71], "Be112": [2.99, 8.5, 6.92]}}, "gap_in_hse06_ev": 5.74, "gap_in_r2scan_ev": 4.64, "levels": [{"charges": "0/−1", "above_valence_edge_in_hse06_ev": 1.35, "below_conduction_edge_in_hse06_ev": 4.39, "above_valence_edge_in_r2scan_ev": 0.58, "notes_on_hse06": ["Here the spin changes on the atoms beside the Be, and hardly on the Be itself."]}], "vertical_levels": [{"from_charge": "0", "to_charge": "−1", "above_valence_edge_in_hse06_ev": 3.21, "below_conduction_edge_in_hse06_ev": 2.53}], "states_in_hse06": [{"charge": "0", "unpaired_electrons": 1, "carriers": "on or beside the defect", "lowest_of_the_charges_tried_at_fermi_levels": "below 1.35 eV", "formation_energy_in_r2scan_ev": 3.61, "bonds_of_the_added_Be": "O at 1.55, O at 1.63, O at 1.65, O at 1.91 Å", "atoms_with_most_spin": [{"atom": "O111", "spin": 0.87, "from_the_added_atom_angstrom": 1.9, "bonds": "Al at 1.91, Be at 1.91, Hf at 2.33 Å"}], "other_minima": [{"uncorrected_energy_over_this_in_hse06_ev": 0.3, "unpaired_electrons": 1}], "unpaired_electrons_tried_in_either_method": [1], "starts": {"HSE06": 3, "r²SCAN": 12}, "largest_force_ev_per_angstrom": 0.028, "relaxed_positions_of_atoms_that_moved_over_0.15_angstrom": {"Hf29": [9.77, 8.73, 7.09], "Be112": [3.19, 8.4, 6.92]}}, {"charge": "−1", "unpaired_electrons": 0, "lowest_of_the_charges_tried_at_fermi_levels": "above 1.35 eV", "formation_energy_in_r2scan_ev": 4.19, "correction_included_in_hse06_ev": 0.19, "bonds_of_the_added_Be": "O at 1.55, O at 1.60, O at 1.67, O at 1.75 Å", "unpaired_electrons_tried_in_either_method": [0], "starts": {"HSE06": 2, "r²SCAN": 8}, "largest_force_ev_per_angstrom": 0.021, "relaxed_positions_of_atoms_that_moved_over_0.15_angstrom": {"Al1": [1.24, 9.88, 5.29], "Al17": [0.13, 8.59, 10.2], "Al21": [9.45, 8.64, 3.65], "Al22": [2.5, 9.39, 8.57], "Hf32": [6.33, 9.31, 7.41], "O43": [-0.2, 8.69, 5.14], "O45": [4.07, 9.16, 7.76], "O50": [6.61, 10.58, 2.06], "O62": [3.23, 8.76, 5.14], "O64": [2.86, 6.85, 7.02], "O66": [10.69, 11.32, 6.06], "O67": [7.83, 8.4, 4.15], "O78": [1.91, 8.28, 9.79], "O93": [4.62, 10.78, 11.02], "O111": [1.59, 9.14, 7.01], "Be112": [3.11, 8.34, 6.67]}}]}